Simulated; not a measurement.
{"formula": "NiPd3", "space_group": "P6_3/mmc", "property": "band gap", "method": {"name": "HSE06, without phonons or spin–orbit coupling", "program": "dft", "known_error": "In our tests HSE06 closed several narrow gaps, of up to 0.3 eV, and an optical one of 0.75 eV. A zero can also be false where the real crystal has a lower symmetry."}, "notes": ["The remaining notes are on the crystal's structure and ground state.", "r²SCAN can give a metal moments that are too large, or that the real one lacks, and can choose the wrong order."], "caution": "The crystal's structure or ground state is in some doubt; see the notes after the results.", "structure": {"cell": {"a": 5.449, "c": 4.414}, "sites": [["Ni", "2c", "1/3", "2/3", 0.25], ["Pd", "6h", 0.8306, 0.6612, 0.25]], "relaxed_in": "r²SCAN", "starting_structure": "a calculated one from the Open Quantum Materials Database"}, "values": {"band_gap_eV": 0.0}, "ground_state": {"method": "r²SCAN", "program": "dft", "energy_above_hull_meV_per_atom": 58, "band_gap_eV": 0.0, "magnetic_order": "ferromagnetic"}, "notes_on_the_results": {"notes": ["Neither spin has a gap at the Fermi level in HSE06.", "The remaining notes are on the crystal's structure and ground state.", "The crystal lies 58 meV per atom above another structure of this formula, one built by analogy with a form of NiPdPt₂, in space group P4/mmm.", "A distortion to a lower symmetry shifts atoms by up to 0.05 Å, which is averaged out in the structure that is given."]}, "run_times": {"this_property": ["HSE06 single point with band energies (8 atoms, 150 k-points, bands at 10 k-points, spin-polarised): 47 s on 16 vCPUs (AMD EPYC).", "HSE06 single point (8 atoms, 150 k-points, spin-polarised): 22 s on 16 vCPUs (AMD EPYC).", "Together these used 18 vCPU-minutes."]}}